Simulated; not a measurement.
{"formula": "LiCuP3O9", "space_group": "P-1", "property": "magnetic ground state among collinear orders", "method": {"name": "r²SCAN", "program": "dft", "known_error": "On insulators without a U in our tests, it told rightly whether a magnet has a net moment or is an antiferromagnet in 124 of 135, missed measured ordered moments by 0.4 μB on average, and gave an order to 9 of 22 that really have none. Its competing phases and elements may have used any of our builds. Put on one zero, their energies agreed within 0.13 meV per atom in nine of ten, but about one magnetic run in fifty ended in another state."}, "notes": ["The moments are spins alone, and a site's is that within a sphere whose radius is about 0.4 of its atom's shortest bond.", "A label such as Cu1 counts that element's sites, in the structure's order.", "A real form can lie above another if it is made at high pressure or temperature. DFT can also misrank two forms, as r²SCAN puts rutile above anatase, and hcp Co above bcc."], "caution": "Some of these results are doubtful; see the notes after them.", "structure": {"cell": {"a": 9.401, "b": 9.463, "c": 9.493, "alpha": 106.28, "beta": 106.5, "gamma": 112.12}, "sites": [["Li", "2i", 0.1388, 0.3379, 0.1825], ["Li", "2i", 0.1521, 0.5682, 1.0023], ["Cu", "2i", 0.2413, 0.7307, 0.7833], ["Cu", "2i", 0.3981, 0.2066, 0.2844], ["P", "2i", 0.0168, 0.646, 0.399], ["P", "2i", 0.0781, 0.8345, 0.2041], ["P", "2i", 0.1829, 0.0697, 0.911], ["P", "2i", 0.3126, 0.4175, 0.577], ["P", "2i", 0.453, 0.715, 0.3452], ["P", "2i", 0.4896, 0.104, 0.8529], ["O", "2i", 0.0064, 0.6744, 0.0554], ["O", "2i", 0.0579, 0.517, 0.751], ["O", "2i", 0.0653, 0.114, 0.7938], ["O", "2i", 0.112, 0.8003, 0.3631], ["O", "2i", 0.1065, 0.8843, 0.8574], ["O", "2i", 0.1325, 0.3244, 0.5796], ["O", "2i", 0.1379, 0.6697, 0.5536], ["O", "2i", 0.2375, 0.9815, 0.2399], ["O", "2i", 0.2343, 0.1859, 0.0839], ["O", "2i", 0.2888, 0.5748, 0.2058], ["O", "2i", 0.2894, 0.3733, 0.4061], ["O", "2i", 0.3439, 0.1414, 0.8727], ["O", "2i", 0.3423, 0.7572, 0.0069], ["O", "2i", 0.3934, 0.3202, 0.653], ["O", "2i", 0.4079, 0.5997, 0.7004], ["O", "2i", 0.4592, 0.7702, 0.5103], ["O", "2i", 0.4465, 0.9268, 0.8258], ["O", "2i", 0.4856, 0.1212, 0.6914]], "relaxed_in": "r²SCAN", "starting_structure": "a measured one from the Crystallography Open Database"}, "values": {"magnetic_order": "ferromagnetic", "kind_of_order_is_decided_in_this_method": false, "net_moment_μB_per_formula_unit": 1.0, "magnetisation_T": 0.069, "site_moments_μB": {"Cu1": 0.75, "Cu2": 0.75, "O2": 0.05, "O7": 0.04, "O8": 0.04, "O9": 0.04, "O13": 0.05, "O15": 0.04, "O16": 0.05, "O17": 0.04}, "list_of_orders": [{"order": "spins opposed in none of the Cu1–Cu2 pairs at 3.49 Å, all of the Cu2–Cu2 pairs at 5.10 Å, all of the Cu1–Cu1 pairs at 5.16 Å and all of the Cu2–Cu2 pairs at 6.77 Å", "energy_meV_per_magnetic_atom": -0.3}, {"order": "spins opposed in none of the Cu1–Cu2 pairs at 3.49 Å, none of the Cu2–Cu2 pairs at 5.10 Å, all of the Cu1–Cu1 pairs at 5.16 Å and all of the Cu2–Cu2 pairs at 6.77 Å", "energy_meV_per_magnetic_atom": -0.3}, {"order": "spins opposed in none of the Cu1–Cu2 pairs at 3.49 Å, all of the Cu2–Cu2 pairs at 5.10 Å, all of the Cu1–Cu1 pairs at 5.16 Å and none of the Cu2–Cu2 pairs at 6.77 Å", "energy_meV_per_magnetic_atom": -0.2}, {"order": "parallel spins", "energy_meV_per_magnetic_atom": 0}, {"order": "spins opposed in all of the Cu1–Cu2 pairs at 3.49 Å, all of the Cu2–Cu2 pairs at 5.10 Å, all of the Cu1–Cu1 pairs at 5.16 Å and none of the Cu2–Cu2 pairs at 6.77 Å", "energy_meV_per_magnetic_atom": 0.1}]}, "ground_state": {"method": "r²SCAN", "program": "dft", "energy_above_hull_meV_per_atom": 11}, "notes_on_the_results": {"notes": ["By their coarse meshes of k-points, the list's energies can be several meV off.", "The lowest orders that were compared lie within 1 meV per magnetic atom of each other, so in this method the crystal would order only below about 10 K, if at all, unless other pairs of spins couple more strongly.", "The crystal lies 11 meV per atom above another structure of this formula, a measured one (COD 2107407) in space group P2_12_12_1.", "The magnetic order is undecided, since the lowest states are too close to rank with confidence. One of them has opposed spins and no net moment, and the values are for another.", "No state is clearly lower than this one, of those found from 35 collinear starts. The list's distances and energies, per Cu, are from rougher runs with fewer k-points, on the structure relaxed from parallel spins. With the full k-points, and relaxed only where that promised a gain, the best other state lies 0.3 meV per Cu lower. That is so slight that parallel spins are shown by convention. The gap depends on the order: in r²SCAN and on the same k-points, another state, with opposed spins and no net moment, has a gap that is 0.06 eV wider. The list leaves out further states, from −0.2 up.", "Without a U, the gap in r²SCAN of a compound with moments on an open d shell can be several times too narrow."]}}